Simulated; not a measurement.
{"formula": "Ba2CuGa", "space_group": "P2_1/m", "property": "Bader charges", "method": {"name": "r²SCAN, with Bader's analysis of the density", "program": "our DFT code", "known_error": "In our tests on over 100 crystals, our DFT code's and VASP's mean charges of an element differed by 0.01 e in the median, and by about 0.3 e at most, in perchlorates, where our DFT code's match a calculation with all the electrons."}, "notes": ["Sites are numbered by element in the order of the structure's list, and are given only where an element's atoms differ by 0.05 e or more.", "A Bader charge is not an oxidation state: in a salt it's usually smaller, and in an alloy it also counts how the atoms share the space.", "Our own script averages the atoms' charges, and gives any maximum of the density on a bond between two like atoms of a non-metal or metalloid to those atoms.", "Electrons between the atoms, as in an electride, count as an atom's unless the density has a maximum there."], "caution": "The crystal's structure or ground state is in some doubt; see the notes after the results.", "values": {"mean_charges_e": {"Ba": 1.03, "Cu": -0.91, "Ga": -1.14}, "charges_of_unlike_sites_e": {"Ba1": 1.0, "Ba2": 1.06}, "mean_basin_volumes_Å3": {"Ba": 33.7, "Cu": 28.9, "Ga": 35.3}}, "structure": {"cell": {"a": 6.014, "b": 4.626, "c": 9.554, "beta": 98.2}, "sites": [["Ba", "2e", 0.2321, 0.25, 0.4369], ["Ba", "2e", 0.7254, 0.25, 0.9127], ["Cu", "2e", 0.1918, 0.25, 0.7717], ["Ga", "2e", 0.7047, 0.25, 0.2621]], "relaxed_in": "r²SCAN", "starting_structure": "a guess, made by putting other elements into a known structure and scaling its cell"}, "ground_state": {"method": "r²SCAN", "program": "our DFT code", "energy_above_hull_meV_per_atom": 26, "magnetic_order": "none"}, "notes_on_the_results": {"notes": ["The remaining notes are on the crystal's structure and ground state.", "Another structure of this formula, one from Alexandria in space group Cm, lies 12 meV per atom below the crystal."]}, "run_times": {"this_property": ["Our DFT code, r²SCAN single point with Bader charges (8 atoms, 336 k-points): 15 s on 16 vCPUs (AMD EPYC)."]}}